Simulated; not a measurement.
{"material": "amorphous SiO₂/largely crystalline HfO₂ with an oxide layer of 75% Ca and 25% Ti", "family": "dipole layers between amorphous silica and largely crystalline hafnia", "design": {"dopant": "Ti", "codopant": "Ca", "share": 75}, "added_cations_1e14_per_cm2": {"Ca": 5.44, "Ti": 1.81}, "method": "Learned potentials made this structure. NEP89 quenched the two films, and PET-MAD relaxed them, and then, with every mass set to 25 u, melted the middle of the stack at 5000 K, held it at 3200 K for 4.5 ps, cooled it to 1400 K in 9 ps and then to 100 K, and relaxed it. r²SCAN at 500 eV (PAW, Γ point, dipole correction) then relaxed it for up to 12 steps, towards 0.12 eV/Å. Atoms tagged 0 stayed where the potentials put them, and those tagged 2 moved as one body. The undoped stacks' and crystalline oxides' values were calculated beforehand in the DFT code, with the same PAW files. A threshold shift is the vacuum step of a blank, which is the same stack with a layer of HfO₂, less this stack's.", "check_against_measurements": "This method missed its check: for six elements, differences between mean shifts were 0.32 V off, where 0.25 was allowed and predicting no change gives 0.44. That supports a large change's direction, and not its size. The other quantities are unchecked. No measured shift was compared for Ca. Measured with Ti alone, in other stacks: about +0.25 V for 1 nm of its oxide (Maeng et al., Applied Physics Letters 96, 082905, 2010).", "limits": "There is no silicon channel, gate metal or fixed charge, and the layer was put at the interface by hand. The potentials have no explicit long-range electrostatics. PET-MAD's energies favour large dipoles more than r²SCAN's do, so it probably exaggerates differences between layers. The slab's free faces can set its gap. The melt's height is fixed by an assumed volume for each oxide, which the added thickness mostly repeats.", "note": "This is one small glass. Its step scatters from glass to glass by 0.6 to 1.2 V, depending on the layer, so only the mean of many is a prediction. A state's shares are as the DFT code divides it among the atoms, and another division would give other shares.", "zero_of_the_shifts": "The blank only adds HfO₂ to HfO₂, which should shift nothing, yet its vacuum step lies 0.26 ± 0.05 V from that of the stack with no layer, for an unknown cause. So the zero of these shifts is unsure by about that much, and those from the blank were mostly more negative than the measured ones.", "threshold_shift_of_all_cells_V": {"mean": -0.563, "standard_error": 0.072, "cells": 128, "mean_from_the_stack_with_no_layer": -0.298}, "r2SCAN": {"vacuum_step_hafnia_less_silica_eV": -0.665, "slab_gap_eV": 3.742, "highest_filled_state_shares": {"Si": 0.0, "O": 0.94, "Hf": 0.04, "Ca": 0.02, "Ti": 0.0}, "lowest_empty_state_shares": {"Si": 0.0, "O": 0.21, "Hf": 0.03, "Ca": 0.01, "Ti": 0.75}, "threshold_shift_V": -0.576, "largest_force_left_eV_per_angstrom": 0.096, "dopants": {"Ca": {"effective_coordination_number": 4.72, "oxygen_bond_angstrom": 2.358, "share_of_its_oxygens_on_Si": 0.48, "share_of_its_oxygens_on_Hf": 0.48}, "Ti": {"effective_coordination_number": 4.28, "oxygen_bond_angstrom": 1.867, "share_of_its_oxygens_on_Si": 0.2, "share_of_its_oxygens_on_Hf": 0.6}}, "Si_O_Si_bridges": 44, "oxygens_on_one_Si": 8, "O_O_bonds": 0}, "structure_from_the_learned_potentials": {"cell_angstrom": [10.5, 10.5, 29.0], "elements": "Si Si O O O O Si Si O Si Si Si O O Si O O O O O Si Si Si O Si Si O O Si Si O Si O O O O O Si Si O O O O O O O O O O O Si O Si O O O Si O O O Si O O O O O O O O Si Si O O O O O Hf Hf Hf O O O Hf O O O O O Hf O Hf O Hf O O O O Hf O O Hf O Hf Hf Hf O O Hf Hf O Hf O O O O O Hf O O O O O Hf Hf Hf O Hf O Hf O O O O O O Hf O O O O O Hf O Hf O Ca O Ti O Ti Ca Ca O O O O O Ca O O Ca Ca", "tags": "111011101000100000101010100111110001000011100110010010100101111001100101112111111212122221212121122212221112112222121112212121122211112222221121111111111111111111", "positions_angstrom": [[0.079, 10.006, 11.154], [8.45, 0.78, 9.472], [1.825, 5.718, 9.837], [2.651, 1.291, 7.48], [9.931, 0.382, 12.358], [7.399, 9.362, 15.626], [4.49, 9.556, 12.908], [8.625, 1.405, 6.371], [8.443, 8.281, 13.327], [2.862, 2.906, 7.411], [1.826, 6.92, 8.763], [10.411, 3.842, 6.321], [4.313, 6.125, 13.086], [6.499, 3.457, 7.644], [7.624, 4.631, 7.688], [4.256, 3.054, 6.489], [7.015, 5.874, 6.864], [8.949, 10.359, 5.948], [8.099, 2.163, 13.41], [7.37, 8.236, 5.822], [9.149, 1.838, 12.255], [3.783, 0.12, 7.518], [2.829, 4.486, 10.138], [3.461, 9.398, 6.486], [7.175, 8.317, 14.367], [7.291, 8.768, 9.029], [8.755, 1.414, 8.014], [1.626, 4.43, 13.722], [1.475, 3.244, 12.666], [7.675, 6.002, 10.58], [10.432, 2.851, 12.393], [4.991, 5.069, 12.096], [2.096, 7.242, 5.617], [6.136, 8.044, 8.139], [7.091, 1.838, 5.884], [4.197, 5.119, 10.675], [9.135, 4.276, 7.234], [0.604, 6.722, 6.105], [6.324, 7.329, 6.675], [3.176, 3.6, 8.869], [4.719, 0.709, 12.799], [3.626, 3.878, 17.519], [8.415, 1.816, 10.739], [7.843, 4.937, 9.252], [9.776, 2.42, 5.739], [7.428, 7.613, 10.201], [1.887, 8.237, 9.713], [1.421, 3.504, 6.904], [3.222, 7.095, 7.94], [10.406, 8.445, 11.523], [3.409, 7.758, 6.462], [8.639, 8.682, 8.069], [9.579, 7.431, 12.521], [4.869, 7.239, 5.953], [3.913, 9.043, 11.415], [10.0, 7.893, 5.84], [8.78, 8.806, 6.421], [1.67, 10.382, 10.904], [7.026, 10.352, 9.276], [8.976, 6.189, 11.591], [4.166, 2.177, 13.329], [5.972, 9.064, 13.431], [2.09, 3.595, 11.223], [5.224, 0.85, 7.293], [3.758, 9.966, 8.979], [0.187, 6.978, 13.573], [6.545, 5.385, 11.622], [0.204, 5.249, 5.484], [0.657, 6.54, 7.722], [2.851, 9.458, 10.224], [5.748, 2.313, 6.772], [9.719, 10.321, 9.822], [0.867, 7.554, 17.977], [6.183, 2.414, 19.78], [7.881, 2.42, 23.51], [8.576, 0.689, 17.761], [7.47, 5.949, 18.287], [4.737, 4.084, 19.409], [4.78, 7.687, 19.315], [1.49, 9.266, 16.126], [1.606, 2.579, 16.004], [2.631, 5.924, 23.504], [9.987, 7.683, 19.423], [10.323, 2.423, 23.453], [9.888, 4.83, 15.445], [7.883, 5.918, 23.506], [2.624, 9.424, 23.508], [10.276, 7.675, 21.497], [9.028, 7.672, 23.083], [8.686, 7.569, 17.693], [6.441, 9.42, 21.983], [0.927, 2.501, 19.807], [9.028, 0.669, 23.085], [8.882, 5.95, 19.724], [7.554, 4.166, 21.694], [3.437, 7.645, 17.687], [8.828, 9.388, 19.478], [3.775, 0.671, 23.083], [5.027, 0.67, 21.499], [7.556, 0.667, 21.697], [2.095, 2.35, 18.049], [5.027, 7.669, 21.496], [3.775, 7.672, 23.08], [3.777, 4.172, 23.085], [9.963, 0.647, 19.376], [6.182, 9.387, 19.73], [0.931, 5.886, 19.853], [1.191, 5.924, 21.977], [7.411, 9.411, 17.95], [6.19, 5.945, 19.863], [6.441, 5.918, 21.982], [7.555, 7.671, 21.695], [5.027, 4.17, 21.5], [10.278, 0.671, 21.498], [0.866, 9.38, 19.814], [10.324, 5.924, 23.45], [2.176, 5.983, 18.111], [6.139, 7.604, 17.801], [8.57, 4.226, 17.893], [2.305, 7.675, 21.689], [2.306, 0.674, 21.692], [3.321, 0.641, 17.592], [6.44, 2.417, 21.983], [7.471, 2.396, 18.136], [1.188, 9.424, 21.978], [8.924, 2.42, 19.611], [4.732, 0.607, 19.283], [10.319, 9.424, 23.453], [1.192, 2.423, 21.98], [2.63, 2.424, 23.509], [0.962, 4.25, 17.852], [6.086, 0.62, 17.784], [6.829, 6.847, 14.863], [3.677, 5.833, 19.484], [5.066, 9.42, 23.451], [9.028, 4.168, 23.081], [5.072, 2.42, 23.457], [5.074, 5.924, 23.456], [7.876, 9.42, 23.516], [2.306, 4.173, 21.694], [3.639, 9.408, 19.514], [10.054, 4.178, 19.384], [10.278, 4.169, 21.495], [2.074, 9.399, 18.011], [4.522, 2.084, 14.92], [7.807, 4.432, 14.669], [6.901, 2.718, 16.11], [1.058, 4.345, 15.59], [6.071, 4.264, 17.897], [5.111, 3.466, 16.269], [6.784, 0.922, 14.796], [4.533, 6.9, 15.409], [5.315, 4.785, 15.269], [3.624, 2.357, 19.542], [2.016, 5.912, 16.025], [2.522, 2.04, 13.184], [4.847, 3.472, 12.62], [2.286, 7.048, 12.839], [0.857, 0.682, 17.983], [3.395, 9.032, 13.954], [0.078, 7.49, 15.819], [2.391, 0.531, 15.241]]}, "structure_after_r2SCAN": {"cell_angstrom": [10.5, 10.5, 29.0], "elements": "Si Si O O O O Si Si O Si Si Si O O Si O O O O O Si Si Si O Si Si O O Si Si O Si O O O O O Si Si O O O O O O O O O O O Si O Si O O O Si O O O Si O O O O O O O O Si Si O O O O O Hf Hf Hf O O O Hf O O O O O Hf O Hf O Hf O O O O Hf O O Hf O Hf Hf Hf O O Hf Hf O Hf O O O O O Hf O O O O O Hf Hf Hf O Hf O Hf O O O O O O Hf O O O O O Hf O Hf O Ca O Ti O Ti Ca Ca O O O O O Ca O O Ca Ca", "tags": "111011101000100000101010100111110001000011100110010010100101111001100101112111111212122221212121122212221112112222121112212121122211112222221121111111111111111111", "positions_angstrom": [[0.085, 9.915, 11.071], [8.462, 0.751, 9.45], [1.797, 5.725, 9.821], [2.651, 1.291, 7.48], [9.899, 0.228, 12.303], [7.28, 9.089, 15.409], [4.538, 9.378, 12.764], [8.625, 1.405, 6.371], [8.552, 8.249, 13.159], [2.862, 2.906, 7.411], [1.826, 6.92, 8.763], [10.411, 3.842, 6.321], [4.399, 5.986, 13.125], [6.499, 3.457, 7.644], [7.624, 4.631, 7.688], [4.256, 3.054, 6.489], [7.015, 5.874, 6.864], [8.949, 10.359, 5.948], [8.039, 1.977, 13.339], [7.37, 8.236, 5.822], [9.129, 1.684, 12.22], [3.783, 0.12, 7.518], [2.756, 4.476, 10.121], [3.461, 9.398, 6.486], [7.231, 8.116, 14.081], [7.291, 8.768, 9.029], [8.755, 1.414, 8.014], [1.685, 4.221, 13.588], [1.461, 3.062, 12.514], [7.64, 5.98, 10.542], [10.403, 2.688, 12.398], [4.984, 4.965, 12.06], [2.096, 7.242, 5.617], [6.136, 8.044, 8.139], [7.091, 1.838, 5.884], [4.112, 5.072, 10.704], [9.135, 4.276, 7.234], [0.604, 6.722, 6.105], [6.324, 7.329, 6.675], [3.176, 3.6, 8.869], [4.8, 0.544, 12.666], [3.445, 3.618, 17.193], [8.419, 1.767, 10.715], [7.843, 4.937, 9.252], [9.776, 2.42, 5.739], [7.412, 7.604, 10.198], [1.815, 8.297, 9.581], [1.421, 3.504, 6.904], [3.222, 7.095, 7.94], [10.381, 8.345, 11.325], [3.409, 7.758, 6.462], [8.639, 8.682, 8.069], [9.628, 7.328, 12.337], [4.869, 7.239, 5.953], [3.91, 8.928, 11.315], [10.0, 7.893, 5.84], [8.78, 8.806, 6.421], [1.674, 10.331, 10.912], [7.026, 10.352, 9.276], [8.967, 6.087, 11.488], [4.157, 2.004, 13.128], [6.042, 8.832, 13.136], [1.927, 3.502, 11.055], [5.224, 0.85, 7.293], [3.758, 9.966, 8.979], [0.163, 6.803, 13.407], [6.518, 5.309, 11.552], [0.204, 5.249, 5.484], [0.657, 6.54, 7.722], [2.83, 9.409, 10.19], [5.748, 2.313, 6.772], [9.76, 10.321, 9.743], [0.705, 7.229, 17.651], [5.985, 2.042, 19.453], [7.699, 2.07, 23.161], [8.42, 0.365, 17.438], [7.325, 5.599, 17.984], [4.529, 3.742, 19.103], [4.618, 7.349, 18.982], [1.33, 8.9, 15.762], [1.42, 2.231, 15.663], [2.45, 5.574, 23.154], [9.827, 7.353, 19.095], [10.141, 2.073, 23.103], [9.746, 4.547, 15.128], [7.701, 5.568, 23.156], [2.443, 9.074, 23.158], [10.095, 7.325, 21.147], [8.846, 7.322, 22.733], [8.523, 7.236, 17.388], [6.259, 9.07, 21.633], [0.752, 2.157, 19.434], [8.847, 0.319, 22.735], [8.722, 5.608, 19.404], [7.372, 3.816, 21.344], [3.295, 7.305, 17.347], [8.67, 9.063, 19.154], [3.593, 0.321, 22.734], [4.845, 0.32, 21.149], [7.374, 0.317, 21.347], [1.926, 1.994, 17.684], [4.846, 7.319, 21.146], [3.593, 7.322, 22.73], [3.596, 3.822, 22.735], [9.811, 0.318, 19.033], [6.008, 9.029, 19.376], [0.765, 5.536, 19.499], [1.01, 5.574, 21.627], [7.268, 9.099, 17.646], [6.021, 5.644, 19.524], [6.259, 5.568, 21.632], [7.373, 7.321, 21.345], [4.845, 3.82, 21.15], [10.097, 0.321, 21.148], [0.698, 9.049, 19.463], [10.142, 5.574, 23.1], [2.026, 5.663, 17.78], [5.971, 7.242, 17.421], [8.42, 3.898, 17.56], [2.123, 7.325, 21.339], [2.124, 0.324, 21.342], [3.154, 0.299, 17.229], [6.258, 2.067, 21.634], [7.302, 2.06, 17.843], [1.007, 9.074, 21.628], [8.753, 2.093, 19.29], [4.557, 0.267, 18.932], [10.137, 9.074, 23.103], [1.01, 2.073, 21.63], [2.448, 2.074, 23.159], [0.802, 3.926, 17.489], [5.926, 0.282, 17.44], [7.026, 6.609, 14.54], [3.509, 5.51, 19.17], [4.884, 9.07, 23.101], [8.846, 3.818, 22.731], [4.89, 2.07, 23.107], [4.892, 5.574, 23.106], [7.695, 9.07, 23.166], [2.124, 3.823, 21.344], [3.468, 9.068, 19.16], [9.892, 3.841, 19.042], [10.096, 3.819, 21.145], [1.905, 9.056, 17.648], [4.398, 1.925, 14.73], [7.688, 4.146, 14.386], [6.76, 2.455, 15.855], [0.885, 4.029, 15.379], [5.921, 3.911, 17.673], [5.005, 3.268, 16.018], [6.652, 0.666, 14.598], [4.865, 6.841, 15.361], [5.366, 4.653, 15.14], [3.436, 2.01, 19.175], [1.798, 5.659, 15.719], [2.534, 1.843, 12.894], [4.863, 3.327, 12.489], [2.291, 6.565, 13.579], [0.688, 0.336, 17.616], [3.555, 8.924, 13.938], [-0.279, 7.207, 15.584], [2.255, 0.192, 14.899]]}, "run_times": ["melt and quench of 2 cells with the learned potential PET-MAD, 64 runs (162 atoms): 3,599 to 6,695 s each on 4 vCPUs (AMD EPYC, Intel Xeon).", "r²SCAN relaxation, 128 runs (162 atoms): 122 to 796 s each on 16 vCPUs (AMD EPYC, Intel Xeon).", "HSE06 single point, 4 runs (162 atoms): 448 to 781 s each on 16 vCPUs (AMD EPYC, Intel Xeon)."]}